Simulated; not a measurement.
{"formula": "K3Ag3As2", "space_group": "R-3m", "property": "point defect", "of": {"defect": "interstitial Ag"}, "method": {"name": "HSE06 supercell at one k-point, with the atoms held where r²SCAN+rVV10 left them after a search in PBEsol, and corrected for its size", "program": "VASP 6.6.1, with our DFT code for the band gap and the permittivities, and pydefect 0.10.1 for the correction"}, "notes": ["Charges from +3 to −1 were calculated, in a supercell of 48 atoms whose images lie 11.5 Å apart. There, at one mean-value k-point, away from Γ, VASP relaxed ten defect structures with PBEsol, and then, with r²SCAN+rVV10, the best at each charge that the defect held. A relaxation stops, often at its first step in the second functional, once it is predicted to gain under 4 meV more in the first or 8 meV in the second, and that gain is counted. One that runs out of steps may have up to 50 meV left. The size correction (after Kumagai and Oba) uses a static permittivity of 11.6 to 11.9 by axis.", "Where Ag has a partly filled d or f shell, its levels are less sure, since its structures and spins come from semilocal functionals, and a hybrid too can misplace such a shell.", "Only its likeliest places were calculated, so a lower one may have been missed. Only the nearest neighbours are listed, so longer bonds may be left out.", "A shallow level's depth isn't the hybrid's own, since the model takes its mass and permittivity from the study in r²SCAN.", "The remaining notes are on the crystal's structure and ground state.", "The gap in r²SCAN+rVV10 is typically 20 to 30% too narrow, by our tests."], "structure": {"cell": {"a": 5.909, "c": 21.313}, "sites": [["K", "3a", 0, 0, 0], ["K", "6c", 0, 0, 0.4089], ["Ag", "9d", 0.5, 0, 0.5], ["As", "6c", 0, 0, 0.2557]], "relaxed_in": "r²SCAN+rVV10", "starting_structure": "a measured one from the Crystallography Open Database"}, "values": {"host_band_gap_eV": 1.64, "stable_charges": [1, 0], "transition_levels": [{"charges": "+1/0", "above_valence_band_eV": 1.61, "below_conduction_band_eV": 0.03, "kind": "shallow donor"}]}, "ground_state": {"method": "r²SCAN+rVV10", "program": "our DFT code", "energy_above_hull_meV_per_atom": 0, "magnetic_order": "none"}, "notes_on_the_results": {"notes": ["VASP then ran HSE06 on three of the defect's structures and on the perfect cell, with the atoms held. Those are the states that were stable in r²SCAN or might become so, with any other spin that lay lowest in PBEsol but that neither of the two could hold, and the hybrid hasn't tested any other charge. The valence-band top is the perfect cell's highest level, moved by r²SCAN's step from its k-point to the true top, and the gap of 1.6 eV is HSE06's by our DFT code.", "As the Fermi level rises through the gap, the defect's charge goes from +1 to 0. (+1/0) is shallow: no deeper state of its electron was found, and a hydrogen-like model with a calculated band mass of 0.28 free-electron masses binds it by roughly 0.027 eV. No negative state was found to be stable in the gap (though the crossing (+1/−1) lies only 0.20 eV inside the conduction band).", "Counting from the valence-band top, the study from r²SCAN+rVV10's energies, in the same gap, has (+1/0) at 1.58 eV.", "At a charge of +1, it has 3 Ag at 2.67 to 2.95 Å, 2 As at 2.79 Å and 2 K at 2.93 to 3.02 Å, and one K atom has moved 0.8 Å away from it."], "on_the_method": {"known_error": "This sort of defect wasn't checked systematically, but donors' levels deeper than 0.1 eV were 0.3 eV from measured ones on average, and anion vacancies' 0.5 eV."}}, "run_times": {"this_property": ["Our DFT code, r²SCAN single point, 2 runs (8 atoms): 6 s (50 k-points) and 6 s (196 k-points) on 4 vCPUs (AMD EPYC).", "Our DFT code, r²SCAN single point with band energies, 2 runs (8 atoms, 50 k-points): 4 s (bands at 12 k-points) and 7 s (bands at 48 k-points) on 4 vCPUs (AMD EPYC).", "Our DFT code, HSE06 single point with band energies (8 atoms, 108 k-points, bands at 2 k-points): 78 s on 16 vCPUs (AMD EPYC).", "Our DFT code, r²SCAN single point with band energies (8 atoms, 108 k-points, bands at 4 k-points): 8 s on 4 vCPUs (AMD EPYC).", "Our DFT code, r²SCAN DFPT Γ-point phonons, permittivity and Born charges with their ground state (8 atoms, 128 k-points, further k-points of its own for the field's response): 62 s on 16 vCPUs (AMD EPYC).", "pydefect, finite-size charge corrections, 12 runs: 2 to 4 s each on 4 vCPUs, summing to 37 s.", "Its runs, timed or not, include those on the perfect crystal, and the semilocal search for the defect's structures."]}}